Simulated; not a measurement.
{"formula": "VPd6Cu2", "space_group": "C2/m", "property": "magnetic ground state among collinear orders", "method": {"name": "r²SCAN", "program": "dft", "known_error": "On metals of V to Ni other than oxides and halides in our tests, it told rightly whether a magnet has a net moment or is an antiferromagnet in 82 of 96, made strong magnets' net moments 14% too large on average, and gave moments to 13 of 22 that have no magnetic order. Its competing phases and elements may have used any of our builds. Put on one zero, their energies agreed within 0.13 meV per atom in nine of ten, but about one magnetic run in fifty ended in another state."}, "notes": ["The moments are spins alone, and a site's is that within a sphere whose radius is about 0.4 of its atom's shortest bond.", "A label such as Pd1 counts that element's sites, in the structure's order.", "Plain r²SCAN's moments in the antiferromagnetic metals that we tested were about right where the measured ones are large, but 1 to 2 μB too high where those are about 2 μB or less. Plain r²SCAN also gives moments, small or large, to many metals that have no magnetic order."], "caution": "Some of these results are doubtful; see the notes after them.", "structure": {"cell": {"a": 8.419, "b": 3.914, "c": 7.992, "beta": 105.91}, "sites": [["V", "2a", 0, 0, 0], ["Pd", "4i", 0.0037, 0, 0.318], ["Pd", "4i", 0.3348, 0, 0.4446], ["Pd", "4i", 0.3381, 0, 0.1039], ["Cu", "4i", 0.3272, 0, 0.7742]], "relaxed_in": "r²SCAN", "starting_structure": "a calculated one from the Alexandria database"}, "values": {"magnetic_order": "antiferromagnetic", "kind_of_order_is_decided_in_this_method": true, "net_moment_μB_per_formula_unit": 0.0, "site_moments_μB": {"V": [1.32, -1.32], "Pd1": [0.03, -0.03]}, "list_of_orders": [{"order": "the ground state's order (spins opposed in all of the V–V pairs at 3.91 Å, half at 4.64 Å and none at 7.99 Å)", "energy_meV_per_magnetic_atom": -34}, {"order": "spins opposed in all of the V–V pairs at 3.91 Å, half at 4.64 Å and all at 7.99 Å", "energy_meV_per_magnetic_atom": -31}, {"order": "spins opposed in none of the V–V pairs at 3.91 Å, all at 4.64 Å and all at 7.99 Å", "energy_meV_per_magnetic_atom": -21}, {"order": "spins opposed in none of the V–V pairs at 3.91 Å, none at 4.64 Å and all at 7.99 Å", "energy_meV_per_magnetic_atom": -10.2}, {"order": "parallel spins", "energy_meV_per_magnetic_atom": 0}]}, "ground_state": {"method": "r²SCAN", "program": "dft", "energy_above_hull_meV_per_atom": 30}, "notes_on_the_results": {"notes": ["By their coarse meshes of k-points, the list's energies can be several meV off.", "Spins are opposed in all of the V–V pairs at 3.91 Å and in half at 4.64 Å. The spins form alternating (110) layers, 3.5 Å apart.", "This is the lowest state found from seven collinear starts. The list's distances and energies, per V, are from rougher runs with fewer k-points, on the structure relaxed from parallel spins. With the two compared states relaxed and with the full k-points, this state lies 35 meV per V below parallel spins. The list leaves out further states, from −7.9 up."]}}